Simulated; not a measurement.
{"series": "on α-cristobalite SiO₂(101) with 4.9 single silanols per nm²: a precursor of Si binds at O–H and loses OMe as MeOH", "what_changes": "the rest of the precursor", "about": "These values are gathered from the members' own records, and the series may have further members that aren't given here. A pair of members is compared in the methods that have both. The methods disagree on it if two put it in opposite orders, each by more than any stated margin, and it's otherwise too close to tell if one is within that margin. Signs are counted likewise. A percentage is null where the mean size is within the margin. Agreement between methods doesn't show that they're right.", "quantities": [{"quantity": "the barrier from the lowest earlier minimum on the surface to the saddle, in eV", "methods_and_checks": ["Plane-wave PAW DFT on slabs in VASP 6.6.1, with no zero-point terms. A learned potential proposed the structures, r²SCAN+rVV10 converged them, and any other method is a single point on those. This sort of step missed our check against measurements. Against 4 measured apparent activation energies, of silanes with silica's OH and of water with Al–CH₃, with zero-point terms added, r²SCAN+rVV10 was off by 0.27 eV on average (31% of their mean size), and too low in 2. On the same structures the error was 0.26 eV (30%) in HSE06-D3(BJ), 0.28 eV (33%) in rev-vdW-DF2, 0.48 eV (56%) in RPBE. Of 5 differences over 0.3 eV between those cases, r²SCAN+rVV10 had the right sign in 3, and was off by 0.45 eV (55%) on average. One reference was measured in supercritical CO₂, and one is our slope through two measured rates. No barrier of a metal precursor, or on a nitride, was checked. As a rough test of energies, one molecule's ligand exchanges in r²SCAN+rVV10 released this share of a whole cycle's measured heat, which includes the film's condensation: 72% for Al₂O₃. These checks, and any counts of repeated searches, are from calculations in our DFT code, another code. On our DFT code's structures for 81 cases, VASP's barriers and energies differed from that code's by a mean 0.016 eV in r²SCAN+rVV10 (1.4% of their mean size), by 0.009 eV or less in HSE06-D3(BJ) and RPBE (under 1%), and by 0.031 eV in rev-vdW-DF2 (3%). In the 38 quickest of 64 cases that were repeated whole, r²SCAN+rVV10's values differed by a median 0.013 eV (1%). But three of those searches ended with another path or site, and had values up to fourfold, or 1.5 eV, apart. RPBE has no dispersion term, so can put a state that dispersion binds, as it does a large adsorbed molecule, far too high. The methods' agreement is therefore also counted without it. A value “on a cluster” is a hybrid's on the slab, corrected to the named method on a cluster that is cut from it, and so isn't independent of that hybrid's."], "members": [{"member": "Si(OMe)₄", "note": "Its own record lists a doubt.", "r²SCAN+rVV10": 1.1, "HSE06-D3(BJ)": 1.22, "rev-vdW-DF2": 1.02, "RPBE": 1.58, "ωB97M-V on a cluster": 1.26}, {"member": "SiMe₂(OMe)₂", "note": "Its own record lists a doubt.", "r²SCAN+rVV10": 1.2, "HSE06-D3(BJ)": 1.27, "rev-vdW-DF2": 1.11, "RPBE": 1.69, "ωB97M-V on a cluster": 1.31}], "agreement": {"margin": 0.03, "all methods but RPBE and ωB97M-V on a cluster": {"on_each_member's_sign": {"agree": 2, "disagree": 0}, "on_each_pair's_order": {"agree": 1, "disagree": 0}}, "all methods": {"on_each_member's_sign": {"agree": 2, "disagree": 0}, "on_each_pair's_order": {"agree": 1, "disagree": 0}}, "HSE06-D3(BJ) against r²SCAN+rVV10": {"on_each_member's_sign": {"agree": 2, "disagree": 0}, "on_each_pair's_order": {"agree": 1, "disagree": 0}, "mean_difference": 0.095, "mean_absolute_difference_as_percent_of_the_mean_size": 8.3, "mean_absolute_difference_in_changes_between_members_as_percent_of_their_mean_size": 50.0}, "rev-vdW-DF2 against r²SCAN+rVV10": {"on_each_member's_sign": {"agree": 2, "disagree": 0}, "on_each_pair's_order": {"agree": 1, "disagree": 0}, "mean_difference": -0.085, "mean_absolute_difference_as_percent_of_the_mean_size": 7.4, "mean_absolute_difference_in_changes_between_members_as_percent_of_their_mean_size": 10.0}, "RPBE against r²SCAN+rVV10": {"on_each_member's_sign": {"agree": 2, "disagree": 0}, "on_each_pair's_order": {"agree": 1, "disagree": 0}, "mean_difference": 0.485, "mean_absolute_difference_as_percent_of_the_mean_size": 42.2, "mean_absolute_difference_in_changes_between_members_as_percent_of_their_mean_size": 10.0}, "ωB97M-V on a cluster against r²SCAN+rVV10": {"on_each_member's_sign": {"agree": 2, "disagree": 0}, "on_each_pair's_order": {"agree": 1, "disagree": 0}, "mean_difference": 0.135, "mean_absolute_difference_as_percent_of_the_mean_size": 11.7, "mean_absolute_difference_in_changes_between_members_as_percent_of_their_mean_size": 50.0}}}, {"quantity": "the largest rise on the whole way from the reactants to the products, any desorption included, in eV", "methods_and_checks": ["Plane-wave PAW DFT on slabs in VASP 6.6.1, with no zero-point terms. A learned potential proposed the structures, r²SCAN+rVV10 converged them, and any other method is a single point on those. This sort of step missed our check against measurements. Against 4 measured apparent activation energies, of silanes with silica's OH and of water with Al–CH₃, with zero-point terms added, r²SCAN+rVV10 was off by 0.27 eV on average (31% of their mean size), and too low in 2. On the same structures the error was 0.26 eV (30%) in HSE06-D3(BJ), 0.28 eV (33%) in rev-vdW-DF2, 0.48 eV (56%) in RPBE. Of 5 differences over 0.3 eV between those cases, r²SCAN+rVV10 had the right sign in 3, and was off by 0.45 eV (55%) on average. One reference was measured in supercritical CO₂, and one is our slope through two measured rates. No barrier of a metal precursor, or on a nitride, was checked. As a rough test of energies, one molecule's ligand exchanges in r²SCAN+rVV10 released this share of a whole cycle's measured heat, which includes the film's condensation: 72% for Al₂O₃. These checks, and any counts of repeated searches, are from calculations in our DFT code, another code. On our DFT code's structures for 81 cases, VASP's barriers and energies differed from that code's by a mean 0.016 eV in r²SCAN+rVV10 (1.4% of their mean size), by 0.009 eV or less in HSE06-D3(BJ) and RPBE (under 1%), and by 0.031 eV in rev-vdW-DF2 (3%). In the 38 quickest of 64 cases that were repeated whole, r²SCAN+rVV10's values differed by a median 0.013 eV (1%). But three of those searches ended with another path or site, and had values up to fourfold, or 1.5 eV, apart. RPBE has no dispersion term, so can put a state that dispersion binds, as it does a large adsorbed molecule, far too high. The methods' agreement is therefore also counted without it. A value “on a cluster” is a hybrid's on the slab, corrected to the named method on a cluster that is cut from it, and so isn't independent of that hybrid's."], "members": [{"member": "Si(OMe)₄", "note": "Its own record lists a doubt.", "r²SCAN+rVV10": 1.1, "HSE06-D3(BJ)": 1.22, "rev-vdW-DF2": 1.02, "RPBE": 1.58, "ωB97M-V on a cluster": 1.26}, {"member": "SiMe₂(OMe)₂", "note": "Its own record lists a doubt.", "r²SCAN+rVV10": 1.2, "HSE06-D3(BJ)": 1.27, "rev-vdW-DF2": 1.11, "RPBE": 1.69, "ωB97M-V on a cluster": 1.31}], "agreement": {"margin": 0.03, "all methods but RPBE and ωB97M-V on a cluster": {"on_each_member's_sign": {"agree": 2, "disagree": 0}, "on_each_pair's_order": {"agree": 1, "disagree": 0}}, "all methods": {"on_each_member's_sign": {"agree": 2, "disagree": 0}, "on_each_pair's_order": {"agree": 1, "disagree": 0}}, "HSE06-D3(BJ) against r²SCAN+rVV10": {"on_each_member's_sign": {"agree": 2, "disagree": 0}, "on_each_pair's_order": {"agree": 1, "disagree": 0}, "mean_difference": 0.095, "mean_absolute_difference_as_percent_of_the_mean_size": 8.3, "mean_absolute_difference_in_changes_between_members_as_percent_of_their_mean_size": 50.0}, "rev-vdW-DF2 against r²SCAN+rVV10": {"on_each_member's_sign": {"agree": 2, "disagree": 0}, "on_each_pair's_order": {"agree": 1, "disagree": 0}, "mean_difference": -0.085, "mean_absolute_difference_as_percent_of_the_mean_size": 7.4, "mean_absolute_difference_in_changes_between_members_as_percent_of_their_mean_size": 10.0}, "RPBE against r²SCAN+rVV10": {"on_each_member's_sign": {"agree": 2, "disagree": 0}, "on_each_pair's_order": {"agree": 1, "disagree": 0}, "mean_difference": 0.485, "mean_absolute_difference_as_percent_of_the_mean_size": 42.2, "mean_absolute_difference_in_changes_between_members_as_percent_of_their_mean_size": 10.0}, "ωB97M-V on a cluster against r²SCAN+rVV10": {"on_each_member's_sign": {"agree": 2, "disagree": 0}, "on_each_pair's_order": {"agree": 1, "disagree": 0}, "mean_difference": 0.135, "mean_absolute_difference_as_percent_of_the_mean_size": 11.7, "mean_absolute_difference_in_changes_between_members_as_percent_of_their_mean_size": 50.0}}}, {"quantity": "the saddle's energy from the gas, in eV", "methods_and_checks": ["Plane-wave PAW DFT on slabs in VASP 6.6.1, with no zero-point terms. A learned potential proposed the structures, r²SCAN+rVV10 converged them, and any other method is a single point on those. This sort of step missed our check against measurements. Against 4 measured apparent activation energies, of silanes with silica's OH and of water with Al–CH₃, with zero-point terms added, r²SCAN+rVV10 was off by 0.27 eV on average (31% of their mean size), and too low in 2. On the same structures the error was 0.26 eV (30%) in HSE06-D3(BJ), 0.28 eV (33%) in rev-vdW-DF2, 0.48 eV (56%) in RPBE. Of 5 differences over 0.3 eV between those cases, r²SCAN+rVV10 had the right sign in 3, and was off by 0.45 eV (55%) on average. One reference was measured in supercritical CO₂, and one is our slope through two measured rates. No barrier of a metal precursor, or on a nitride, was checked. As a rough test of energies, one molecule's ligand exchanges in r²SCAN+rVV10 released this share of a whole cycle's measured heat, which includes the film's condensation: 72% for Al₂O₃. These checks, and any counts of repeated searches, are from calculations in our DFT code, another code. On our DFT code's structures for 81 cases, VASP's barriers and energies differed from that code's by a mean 0.016 eV in r²SCAN+rVV10 (1.4% of their mean size), by 0.009 eV or less in HSE06-D3(BJ) and RPBE (under 1%), and by 0.031 eV in rev-vdW-DF2 (3%). In the 38 quickest of 64 cases that were repeated whole, r²SCAN+rVV10's values differed by a median 0.013 eV (1%). But three of those searches ended with another path or site, and had values up to fourfold, or 1.5 eV, apart. RPBE has no dispersion term, so can put a state that dispersion binds, as it does a large adsorbed molecule, far too high. The methods' agreement is therefore also counted without it. A value “on a cluster” is a hybrid's on the slab, corrected to the named method on a cluster that is cut from it, and so isn't independent of that hybrid's."], "members": [{"member": "Si(OMe)₄", "note": "Its own record lists a doubt.", "r²SCAN+rVV10": -0.03, "HSE06-D3(BJ)": 0.08, "rev-vdW-DF2": 0.0, "RPBE": 1.6, "ωB97M-V on a cluster": 0.12}, {"member": "SiMe₂(OMe)₂", "note": "Its own record lists a doubt.", "r²SCAN+rVV10": 0.22, "HSE06-D3(BJ)": 0.27, "rev-vdW-DF2": 0.19, "RPBE": 1.58, "ωB97M-V on a cluster": 0.32}], "agreement": {"margin": 0.03, "all methods but RPBE and ωB97M-V on a cluster": {"on_each_member's_sign": {"agree": 1, "disagree": 0, "too_close_to_tell": 1}, "on_each_pair's_order": {"agree": 1, "disagree": 0}}, "all methods": {"on_each_member's_sign": {"agree": 1, "disagree": 0, "too_close_to_tell": 1}, "on_each_pair's_order": {"agree": 0, "disagree": 0, "too_close_to_tell": 1}}, "HSE06-D3(BJ) against r²SCAN+rVV10": {"on_each_member's_sign": {"agree": 1, "disagree": 0, "too_close_to_tell": 1}, "on_each_pair's_order": {"agree": 1, "disagree": 0}, "mean_difference": 0.08, "mean_absolute_difference_as_percent_of_the_mean_size": 64.0, "mean_absolute_difference_in_changes_between_members_as_percent_of_their_mean_size": 24.0}, "rev-vdW-DF2 against r²SCAN+rVV10": {"on_each_member's_sign": {"agree": 1, "disagree": 0, "too_close_to_tell": 1}, "on_each_pair's_order": {"agree": 1, "disagree": 0}, "mean_difference": 0.0, "mean_absolute_difference_as_percent_of_the_mean_size": 24.0, "mean_absolute_difference_in_changes_between_members_as_percent_of_their_mean_size": 24.0}, "RPBE against r²SCAN+rVV10": {"on_each_member's_sign": {"agree": 1, "disagree": 0, "too_close_to_tell": 1}, "on_each_pair's_order": {"agree": 0, "disagree": 0, "too_close_to_tell": 1}, "mean_difference": 1.5, "mean_absolute_difference_as_percent_of_the_mean_size": 1196.0, "mean_absolute_difference_in_changes_between_members_as_percent_of_their_mean_size": 108.0}, "ωB97M-V on a cluster against r²SCAN+rVV10": {"on_each_member's_sign": {"agree": 1, "disagree": 0, "too_close_to_tell": 1}, "on_each_pair's_order": {"agree": 1, "disagree": 0}, "mean_difference": 0.125, "mean_absolute_difference_as_percent_of_the_mean_size": 100.0, "mean_absolute_difference_in_changes_between_members_as_percent_of_their_mean_size": 20.0}}}, {"quantity": "the adsorption energy, in eV", "methods_and_checks": ["Plane-wave PAW DFT on slabs in VASP 6.6.1, with no zero-point terms. A learned potential proposed the structures, r²SCAN+rVV10 converged them, and any other method is a single point on those. This sort of step missed our check against measurements. Against 4 measured apparent activation energies, of silanes with silica's OH and of water with Al–CH₃, with zero-point terms added, r²SCAN+rVV10 was off by 0.27 eV on average (31% of their mean size), and too low in 2. On the same structures the error was 0.26 eV (30%) in HSE06-D3(BJ), 0.28 eV (33%) in rev-vdW-DF2, 0.48 eV (56%) in RPBE. Of 5 differences over 0.3 eV between those cases, r²SCAN+rVV10 had the right sign in 3, and was off by 0.45 eV (55%) on average. One reference was measured in supercritical CO₂, and one is our slope through two measured rates. No barrier of a metal precursor, or on a nitride, was checked. As a rough test of energies, one molecule's ligand exchanges in r²SCAN+rVV10 released this share of a whole cycle's measured heat, which includes the film's condensation: 72% for Al₂O₃. These checks, and any counts of repeated searches, are from calculations in our DFT code, another code. On our DFT code's structures for 81 cases, VASP's barriers and energies differed from that code's by a mean 0.016 eV in r²SCAN+rVV10 (1.4% of their mean size), by 0.009 eV or less in HSE06-D3(BJ) and RPBE (under 1%), and by 0.031 eV in rev-vdW-DF2 (3%). In the 38 quickest of 64 cases that were repeated whole, r²SCAN+rVV10's values differed by a median 0.013 eV (1%). But three of those searches ended with another path or site, and had values up to fourfold, or 1.5 eV, apart. RPBE has no dispersion term, so can put a state that dispersion binds, as it does a large adsorbed molecule, far too high. The methods' agreement is therefore also counted without it. A value “on a cluster” is a hybrid's on the slab, corrected to the named method on a cluster that is cut from it, and so isn't independent of that hybrid's."], "members": [{"member": "Si(OMe)₄", "note": "Its own record lists a doubt.", "r²SCAN+rVV10": -1.12, "HSE06-D3(BJ)": -1.14, "rev-vdW-DF2": -1.02, "RPBE": 0.02, "ωB97M-V on a cluster": -1.14}, {"member": "SiMe₂(OMe)₂", "note": "Its own record lists a doubt.", "r²SCAN+rVV10": -0.97, "HSE06-D3(BJ)": -1.0, "rev-vdW-DF2": -0.92, "RPBE": -0.11, "ωB97M-V on a cluster": -0.99}], "agreement": {"margin": 0.03, "all methods but RPBE and ωB97M-V on a cluster": {"on_each_member's_sign": {"agree": 2, "disagree": 0}, "on_each_pair's_order": {"agree": 1, "disagree": 0}}, "all methods": {"on_each_member's_sign": {"agree": 1, "disagree": 0, "too_close_to_tell": 1}, "on_each_pair's_order": {"agree": 0, "disagree": 1}}, "HSE06-D3(BJ) against r²SCAN+rVV10": {"on_each_member's_sign": {"agree": 2, "disagree": 0}, "on_each_pair's_order": {"agree": 1, "disagree": 0}, "mean_difference": -0.025, "mean_absolute_difference_as_percent_of_the_mean_size": 2.4, "mean_absolute_difference_in_changes_between_members_as_percent_of_their_mean_size": 6.7}, "rev-vdW-DF2 against r²SCAN+rVV10": {"on_each_member's_sign": {"agree": 2, "disagree": 0}, "on_each_pair's_order": {"agree": 1, "disagree": 0}, "mean_difference": 0.075, "mean_absolute_difference_as_percent_of_the_mean_size": 7.2, "mean_absolute_difference_in_changes_between_members_as_percent_of_their_mean_size": 33.3}, "RPBE against r²SCAN+rVV10": {"on_each_member's_sign": {"agree": 1, "disagree": 0, "too_close_to_tell": 1}, "on_each_pair's_order": {"agree": 0, "disagree": 1}, "mean_difference": 1.0, "mean_absolute_difference_as_percent_of_the_mean_size": 95.7, "mean_absolute_difference_in_changes_between_members_as_percent_of_their_mean_size": 186.7}, "ωB97M-V on a cluster against r²SCAN+rVV10": {"on_each_member's_sign": {"agree": 2, "disagree": 0}, "on_each_pair's_order": {"agree": 1, "disagree": 0}, "mean_difference": -0.02, "mean_absolute_difference_as_percent_of_the_mean_size": 1.9, "mean_absolute_difference_in_changes_between_members_as_percent_of_their_mean_size": 0.0}}}, {"quantity": "the reaction energy, in eV", "methods_and_checks": ["Plane-wave PAW DFT on slabs in VASP 6.6.1, with no zero-point terms. A learned potential proposed the structures, r²SCAN+rVV10 converged them, and any other method is a single point on those. This sort of step missed our check against measurements. Against 4 measured apparent activation energies, of silanes with silica's OH and of water with Al–CH₃, with zero-point terms added, r²SCAN+rVV10 was off by 0.27 eV on average (31% of their mean size), and too low in 2. On the same structures the error was 0.26 eV (30%) in HSE06-D3(BJ), 0.28 eV (33%) in rev-vdW-DF2, 0.48 eV (56%) in RPBE. Of 5 differences over 0.3 eV between those cases, r²SCAN+rVV10 had the right sign in 3, and was off by 0.45 eV (55%) on average. One reference was measured in supercritical CO₂, and one is our slope through two measured rates. No barrier of a metal precursor, or on a nitride, was checked. As a rough test of energies, one molecule's ligand exchanges in r²SCAN+rVV10 released this share of a whole cycle's measured heat, which includes the film's condensation: 72% for Al₂O₃. These checks, and any counts of repeated searches, are from calculations in our DFT code, another code. On our DFT code's structures for 81 cases, VASP's barriers and energies differed from that code's by a mean 0.016 eV in r²SCAN+rVV10 (1.4% of their mean size), by 0.009 eV or less in HSE06-D3(BJ) and RPBE (under 1%), and by 0.031 eV in rev-vdW-DF2 (3%). In the 38 quickest of 64 cases that were repeated whole, r²SCAN+rVV10's values differed by a median 0.013 eV (1%). But three of those searches ended with another path or site, and had values up to fourfold, or 1.5 eV, apart. RPBE has no dispersion term, so can put a state that dispersion binds, as it does a large adsorbed molecule, far too high. The methods' agreement is therefore also counted without it. A value “on a cluster” is a hybrid's on the slab, corrected to the named method on a cluster that is cut from it, and so isn't independent of that hybrid's."], "members": [{"member": "Si(OMe)₄", "note": "Its own record lists a doubt.", "r²SCAN+rVV10": -0.87, "HSE06-D3(BJ)": -0.97, "rev-vdW-DF2": -0.8, "RPBE": -0.2}, {"member": "SiMe₂(OMe)₂", "note": "Its own record lists a doubt.", "r²SCAN+rVV10": -0.65, "HSE06-D3(BJ)": -0.75, "rev-vdW-DF2": -0.63, "RPBE": -0.17}], "agreement": {"margin": 0.03, "all methods but RPBE": {"on_each_member's_sign": {"agree": 2, "disagree": 0}, "on_each_pair's_order": {"agree": 1, "disagree": 0}}, "all methods": {"on_each_member's_sign": {"agree": 2, "disagree": 0}, "on_each_pair's_order": {"agree": 0, "disagree": 0, "too_close_to_tell": 1}}, "HSE06-D3(BJ) against r²SCAN+rVV10": {"on_each_member's_sign": {"agree": 2, "disagree": 0}, "on_each_pair's_order": {"agree": 1, "disagree": 0}, "mean_difference": -0.1, "mean_absolute_difference_as_percent_of_the_mean_size": 13.2, "mean_absolute_difference_in_changes_between_members_as_percent_of_their_mean_size": 0.0}, "rev-vdW-DF2 against r²SCAN+rVV10": {"on_each_member's_sign": {"agree": 2, "disagree": 0}, "on_each_pair's_order": {"agree": 1, "disagree": 0}, "mean_difference": 0.045, "mean_absolute_difference_as_percent_of_the_mean_size": 5.9, "mean_absolute_difference_in_changes_between_members_as_percent_of_their_mean_size": 22.7}, "RPBE against r²SCAN+rVV10": {"on_each_member's_sign": {"agree": 2, "disagree": 0}, "on_each_pair's_order": {"agree": 0, "disagree": 0, "too_close_to_tell": 1}, "mean_difference": 0.575, "mean_absolute_difference_as_percent_of_the_mean_size": 75.7, "mean_absolute_difference_in_changes_between_members_as_percent_of_their_mean_size": 86.4}}}]}